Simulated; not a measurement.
{"formula": "Cu2CdSiSe2S2", "space_group": "C2", "property": "core-level binding energy in X-ray photoemission", "of": {"line": "S 2p3/2"}, "method": {"name": "HSE06 without the valence electrons' spin–orbit coupling, with a core electron taken out of one atom in a supercell of 48 atoms, and the valence electrons relaxed (ΔSCF)", "program": "dft", "known_error": "In our tests without moments, this calculation in HSE06 missed 25 measured lines of B to Ti by 0.45 eV on average, mostly on the low side."}, "notes": ["The hole leaves the supercell charged. The DFT code adds 0.28 eV for its periodic images, with the electrons' permittivity of 7.4 to 7.7 that it gives in r²SCAN.", "Counted from the valence band's top, an energy tells as much of that top as of the atom's charge, and a spectrum that is counted from the Fermi level would lie higher.", "The energies are the calculation's own, with no measured line to set their scale. In the supercell, the DFT code's search for a lower state of the electrons was off. Satellites, vibrations and surfaces are left out.", "The remaining notes are on the crystal's structure and ground state.", "r²SCAN puts Cu's and Ag's filled d levels too high, so such a compound's gap is typically 0.6 to 1.1 eV too narrow, and can close."], "values": {"binding_energy_from_the_valence_band_top_eV": 161.48, "counted_from": "the valence band's top"}, "structure": {"cell": {"a": 11.878, "b": 5.59, "c": 5.598, "beta": 117.18}, "sites": [["Cu", "4c", 0.2504, 0, 0.2791], ["Cd", "2a", 0, 0.4972, 0], ["Si", "2b", 0, 0.018, 0.5], ["Se", "4c", 0.1342, 0.7866, 0.8546], ["S", "4c", 0.1269, 0.2277, 0.4059]], "relaxed_in": "r²SCAN", "starting_structure": "a calculated one from the Open Quantum Materials Database"}, "ground_state": {"method": "r²SCAN", "program": "dft", "energy_above_hull_meV_per_atom": 12, "magnetic_order": "none"}, "notes_on_the_results": {"notes": ["The same calculation in plain r²SCAN gives 164.14 eV. Part of that difference is the core's own, and alike in all of the element's crystals."]}, "run_times": {"this_property": ["HSE06 single point (8 atoms, 48 k-points): 12 s on 16 vCPUs (AMD EPYC).", "r²SCAN DFPT permittivity and Born charges with their ground state (8 atoms, 200 k-points, 8×8×8 k-mesh for the density and further k-points of its own for the field's response): 2.7 min on 16 vCPUs (Intel Xeon).", "pydefect, image-charge correction: 2 s on 4 vCPUs (AMD EPYC).", "HSE06 ΔSCF core-level binding energy from a ground state and a spin-polarised core-hole run (48 atoms, 8 k-points): 42 min on 32 vCPUs (Intel Xeon).", "r²SCAN single point (8 atoms, 48 k-points): 16 s on 4 vCPUs (Intel Xeon).", "r²SCAN ΔSCF core-level binding energy from a ground state and a spin-polarised core-hole run (48 atoms, 8 k-points): 2.5 min on 16 vCPUs (Intel Xeon).", "Together these used 24 vCPU-hours."]}}